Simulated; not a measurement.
{"formula": "Ti2Ru3Ge", "space_group": "Cmmm", "property": "Mössbauer parameters", "of": {"nucleus": "99Ru"}, "method": {"name": "r²SCAN", "program": "dft", "known_error": "In our tests its isomer shifts missed 11 measured ones by 0.06 mm/s on average, of a range of 1.9."}, "notes": ["The parameters are for atoms at rest. Velocities are for the γ ray of 89.4 keV. The coupling is eQVzz, for the excited level's tabulated quadrupole moment Q of +231 mb (Stone, IAEA, INDC(NDS)-0833, 2021). A site's number counts its element's sites in the structure's order.", "The isomer shift is against Ru metal, from the density at the nucleus by a straight line that is fitted to the measured shifts of 11 sites. Four of those are complex ions, which we calculated in salts of our own choice. We haven't compared this nucleus's calculated couplings with measured ones."], "values": {"sites": {"Ru1": {"isomer_shift_mm_per_s": -0.4, "quadrupole_coupling_mm_per_s": 0.33, "Vzz_1e21_V_per_m2": 4.3, "asymmetry": 0.49, "Vzz_axis": "along c"}, "Ru2": {"isomer_shift_mm_per_s": -0.18, "quadrupole_coupling_mm_per_s": 0.2, "Vzz_1e21_V_per_m2": 2.56, "asymmetry": 0.51, "Vzz_axis": "along c"}}, "mean_isomer_shift_mm_per_s": -0.25}, "structure": {"cell": {"a": 4.26, "b": 12.854, "c": 3.077}, "sites": [["Ti", "4i", 0, 0.336, 0], ["Ru", "2c", 0.5, 0, 0.5], ["Ru", "4j", 0, 0.1664, 0.5], ["Ge", "2a", 0, 0, 0]], "relaxed_in": "r²SCAN", "starting_structure": "a calculated one from the Alexandria database"}, "ground_state": {"method": "r²SCAN", "program": "dft", "energy_above_hull_meV_per_atom": 60, "magnetic_order": "none"}, "notes_on_the_results": {"notes": ["By Löwdin's projections, Ru1's d orbitals hold 7.51 electrons, and dxy + dx²−y² − (dxz + dyz)/2 − dz² is +0.02, with z along the axis of Vzz; Ru2's d orbitals hold 7.44 electrons, and dxy + dx²−y² − (dxz + dyz)/2 − dz² is +0.01, with z along the axis of Vzz. These counts move charge from anions to cations, so they compare only between sites with like neighbours, and to about 0.03 electron. A positive imbalance makes Vzz more positive, but uneven p orbitals, which aren't counted, often outweigh it."]}, "run_times": {"this_property": ["r²SCAN single point with electric field gradients (6 atoms, 4,800 k-points): 19 s on 16 vCPUs (AMD EPYC).", "r²SCAN single point with electric field gradients (6 atoms, 2,100 k-points): 34 s on 4 vCPUs (AMD EPYC).", "r²SCAN single point (6 atoms, 1,080 k-points): 24 s on 4 vCPUs (AMD EPYC).", "Together these used 8.9 vCPU-minutes."]}}